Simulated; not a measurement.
{"formula": "Zr5Te6", "space_group": "P-3m1", "property": "barrier to an atom's migration", "of": {"atom": "Te", "mechanism": "vacancy", "path": "the easiest that leads in all three directions"}, "method": {"name": "r²SCAN+rVV10 in a supercell, on paths from nudged elastic bands in the learned potential PET-MAD", "program": "The DFT code, with UPET 0.3.1 and ASE 3.30 for the paths", "known_error": ""}, "notes": ["The barrier is the least energy, above the lowest form of one isolated vacancy, at which the hops that were found join into one network in three directions. The energy to make the vacancy, its binding to other defects, and zero-point motion are left out.", "The supercell has 66 atoms and repeats every 11.8 Å, with the crystal's lattice held. The vacancy is neutral, since the crystal is a metal.", "The potential's own figures and the size corrections come from structures that the learned potential PET-MAD relaxed and DFT didn't. The potential was trained on r²SCAN.", "Each energy has its own size correction, for the strain between the defect and its periodic copies, which the potential finds in a cell of 198 atoms.", "An element's sites are numbered in the order in which the structure lists them.", "The search follows a limited number of forms and hops, and can miss a lower path.", "Fixed settings of the search for hops, unless a run says otherwise: BFGS relaxes the defect's forms to 0.015 eV/Å or for 150 steps, whichever comes first. Each hop is first relaxed halfway along, in up to 5 of the roomiest ways past the atoms in between. Only hops that may bear on a barrier, and a few more, get a band, by one of those ways. Another way gets one only if its middle lies below that band's top, so a lower way can be missed. A band starts with 5 to 9 images between its ends, and has springs of 1 eV/Å² and the improved tangent. FIRE moves it to 0.3 eV/Å or for 25 steps, and then, with its top image climbing and looser limits for the others, to 0.04 eV/Å or for 80 steps. A band that passes a resting place is split there. A top image that hasn't settled is then moved on its own, by BFGS. A hop is given up if its ends relax to other places, if over 0.12 eV/Å is left on its top image, or if an atom jumps over 2.2 Å between images. In a larger cell BFGS relaxes each form and saddle to 0.01 eV/Å or for 110 steps, with a saddle kept from moving along its unstable mode, or along its band if none is found. It counts as lost there if its fastest atom's distance to one of its 4 nearest neighbours changes by over 0.3 Å. Any band still running 120 minutes into the search is stopped, and so is any relaxation at 180 minutes.", "Fixed settings of the denser bands in PET-MAD: up to 12 hops that still have no saddle, and may decide the easiest path or the barrier that was asked for, get such bands from two starts, and keep the lower. Those have 7 to 35 images between their ends, whatever number the run has set, and springs of 5 eV/Å². FIRE moves them whole for up to 250 steps, and only then do their top images climb, by BFGS. They are given up 220 minutes into the search, and in this potential the search's other two limits on time are 180 minutes longer than usual.", "Fixed settings of DFT's correction of a hop: it takes up to 10 quasi-Newton steps, which start from the potential's force constants and move no atom over 0.2 Å. They end once the next is predicted to change the energy by under 0.02 eV, or 0.06 after the last that is allowed, and that change is added. A saddle whose first forces reach 0.15 eV/Å (rms) is also tested by a step off it, if any step is left.", "The values leave out spin–orbit coupling."], "caution": "Some of these results are doubtful; see the notes after them.", "values": {"barrier_in_all_three_directions_eV": 2.49, "hops_calculated_in_DFT": [{"between": "Te1 and Te2", "length_Å": 4.08, "saddle_above_the_lowest_form_eV": 2.49}, {"between": "Te2 and Te3", "length_Å": 3.91, "saddle_above_the_lowest_form_eV": 2.49}], "neighbours_of_the_moving_atom": {"at_the_limiting_saddle": "3 Zr at 2.80 to 2.96 Å and 3 Te at 3.27 to 3.76 Å", "nearest_other_atom_there": "Zr at 3.46 Å", "nearest_Zr_when_it_is_on_its_lattice_site": "5 at 2.89 to 3.05 Å"}, "size_correction_in_the_barrier_eV": -0.14, "by_the_learned_potential_alone": {"barrier_in_all_three_directions_eV": 2.29, "energies_along_the_limiting_hop_without_size_correction_eV": [0.24, 0.3, 0.73, 1.71, 2.24, 1.58, 0.86, 0.42, 0.27], "limiting_hop_bows_by_Å": 0.3}}, "structure": {"cell": {"a": 11.764, "c": 7.111}, "sites": [["Zr", "1a", 0, 0, 0], ["Zr", "2d", "1/3", "2/3", 0.4888], ["Zr", "6g", 0.2976, 0, 0], ["Zr", "6h", 0.3634, 0, 0.5], ["Te", "6i", 0.1068, 0.8932, 0.2898], ["Te", "6i", 0.2244, 0.7756, 0.7546], ["Te", "6i", 0.441, 0.559, 0.2083]], "relaxed_in": "r²SCAN+rVV10", "starting_structure": "a calculated one from the Materials Project"}, "ground_state": {"method": "r²SCAN+rVV10", "program": "dft", "energy_above_hull_meV_per_atom": 21, "magnetic_order": "none"}, "notes_on_the_results": {"notes": ["In PET-MAD the perfect supercell is slightly unstable: relaxed from small random shifts, its atoms end up to 0.25 Å from their sites, and its energy falls by 0.9 meV per atom, or 0.06 eV in all. The hops are those of the distorted supercell, with one of each kind standing for the rest.", "As the potential relaxes it, without DFT, the vacancy is lowest at Te1. It is 0.15 eV higher at Te2 and 0.25 eV higher at Te3.", "The path also needs 2 other kinds of hop, with lower saddles, which this calculation left to the potential.", "On the potential's vacancy and saddle, r²SCAN+rVV10 found forces of 0.16 eV/Å (rms). Relaxing them in r²SCAN+rVV10 moved atoms by up to 0.19 Å. That took 2 steps for the vacancy and 2 steps for the saddle.", "Of 17 candidate hops, the potential has a finished band for 13. The search dropped 2 of the 17 beforehand, for lying over about 5 eV halfway or for sliding to another resting place. With no correction for the cell's size, it has the limiting hop's top at 2.24 eV. The lowest hops that this calculation left to the potential are one from Te2 to Te2, of 3.84 Å along a, with its top at 1.21 eV; one from Te1 to Te1, of 3.77 Å along a, at 1.23 eV; one from Te3 to Te3, of 3.80 Å along a, at 1.35 eV. Those with no finished band include one from Te3 to Te3, of 4.79 Å, whose roughly relaxed middle lies at 3.48 eV.", "The easiest path, which crosses the crystal in the ab plane, takes 1.75 eV, by a calculation that rests partly on structures which only the potential relaxed.", "To the potential this lattice is squeezed, with a mean pressure of 1.6 GPa, which can shift its own values.", "In the supercell the potential has 1.59 eV for the saddle that limits its own easiest path, and on the same structures, with no atom moved, a second potential, PET-OMat, has 1.49 eV."]}, "run_times": {"this_property": ["The learned potential PET-MAD, relaxations and nudged elastic bands for a vacancy's hops, then single points of the smaller cell in PET-OMat (65 atoms, at least 13 paths, minima and saddles relaxed again with 197 atoms): 14 min on 16 vCPUs (AMD EPYC).", "The learned potential PET-MAD, finite-difference Hessian to precondition DFT's steps, 3 runs (65 atoms): 57 to 74 s each on 4 vCPUs (AMD EPYC), summing to 3.1 min.", "r²SCAN+rVV10 single point, 11 runs (65 atoms, 36 k-points): 93 s to 2.5 min each on 16 vCPUs (AMD EPYC), summing to 21 min.", "Together these used 9.8 vCPU-hours."]}}